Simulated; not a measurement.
{"formula": "NaYMgWO6", "space_group": "P2_1", "property": "Seebeck coefficient against doping and temperature", "of": {"carriers": "electrons"}, "method": {"name": "Boltzmann equation at a constant relaxation time, on r²SCAN's bands with spin–orbit coupling", "program": "The DFT code and BoltzTraP2 26.3.1", "known_error": "In our only tests with gaps over 1 eV in r²SCAN, on three oxides and TiCoSb, whose gaps reach 2.2 eV, it fell short of all 14 measured coefficients, typically by a third."}, "notes": ["BoltzTraP2 interpolated the bands from 108 k-points that symmetry leaves distinct, and misses further points near the edges by about 2 meV.", "Each mass is that of one parabolic band with as many electrons and the same conductivity or Seebeck coefficient.", "The values without an axis are for grains of all orientations side by side. In so low a symmetry the axes are the conductivity's principal ones, which are found anew at each doping and temperature.", "While one sign of carrier conducts, the coefficient depends on how the relaxation time changes with energy, and not on its length. The second set of values has scattering in proportion to the density of states, which in doped crystals missed measurements by more, nearly always falling short, and sometimes had the wrong sign.", "Doping only moves the Fermi level in the static crystal's bands, which is crude at 10²¹ per cm³. Phonon drag and polarons are left out, and whether the crystal can be so doped or so heated isn't calculated.", "The remaining notes are on the crystal's structure and ground state.", "In a wide-gap oxide of Ti, V, Nb, Ta, Mo or W, the gap in r²SCAN is typically 0 to 15% below the measured edge of absorption, by our tests."], "caution": "Some of these results are doubtful; see the notes after them.", "values": {"net_doping_per_cm3": [1e+18, 1e+19, 1e+20, 1e+21], "seebeck_coefficient_microvolt_per_K": {"300 K": [-698, -500, -308, -145], "600 K": [-797, -598, -401, -208], "900 K": [-833, -635, -437, -239]}, "seebeck_coefficient_with_scattering_by_density_of_states_microvolt_per_K": {"300 K": [-595, -397, -205, -56], "600 K": [-716, -517, -321, -137], "900 K": [-776, -578, -380, -187]}, "seebeck_coefficient_by_axis_microvolt_per_K": {"best conducting": {"300 K": [-713, -515, -322, -148], "600 K": [-794, -595, -397, -202], "900 K": [-827, -629, -430, -232]}, "second": {"300 K": [-663, -465, -274, -151], "600 K": [-817, -619, -422, -236], "900 K": [-852, -654, -456, -258]}, "third": {"300 K": [-671, -473, -282, -118], "600 K": [-786, -588, -391, -208], "900 K": [-839, -641, -443, -250]}}, "conductivity_over_relaxation_time_1e18_per_ohm_m_s": {"300 K": [0.0046, 0.045, 0.44, 3.4], "600 K": [0.0027, 0.027, 0.26, 2.4], "900 K": [0.0019, 0.019, 0.18, 1.7]}, "conductivity_over_relaxation_time_by_axis_1e18_per_ohm_m_s": {"best conducting": {"300 K": [0.0093, 0.092, 0.9, 7.6], "600 K": [0.0056, 0.056, 0.56, 5.0], "900 K": [0.0038, 0.038, 0.38, 3.5]}, "second": {"300 K": [0.0024, 0.023, 0.22, 1.4], "600 K": [0.0013, 0.013, 0.13, 1.2], "900 K": [0.001, 0.01, 0.1, 0.98]}, "third": {"300 K": [0.0021, 0.021, 0.19, 1.2], "600 K": [0.001, 0.01, 0.099, 0.85], "900 K": [0.0007, 0.007, 0.07, 0.65]}}, "fermi_level_above_the_conduction_band_bottom_eV": {"300 K": [-0.15, -0.08, -0.02, 0.05], "600 K": [-0.37, -0.25, -0.13, 0.0], "900 K": [-0.61, -0.43, -0.25, -0.06]}, "conductivity_mass_in_electron_masses": {"300 K": [6.2, 6.2, 6.5, 8.3], "600 K": [11, 11, 11, 12], "900 K": [15, 15, 15, 16]}, "seebeck_mass_in_electron_masses": {"300 K": [4.9, 4.9, 5.0, 5.8], "600 K": [5.2, 5.2, 5.2, 5.2], "900 K": [4.6, 4.6, 4.6, 4.5]}, "highest_power_factor_over_relaxation_time_1e10_W_per_m_K2_s": {"300 K": 7.2, "600 K": 10, "900 K": 9.8}, "doping_at_that_power_factor_per_cm3": {"300 K": 9e+20, "600 K": 1e+21, "900 K": 1e+21}, "seebeck_coefficient_at_that_power_factor_microvolt_per_K": {"300 K": -152, "600 K": -208, "900 K": -239}, "gap_of_these_bands_eV": 3.91}, "structure": {"cell": {"a": 5.334, "b": 5.499, "c": 7.782, "beta": 90.32}, "sites": [["Na", "2a", 0.2471, 0, 0.0013], ["Y", "2a", 0.2636, 0.0967, 0.5007], ["Mg", "2a", 0.2499, 0.5414, 0.7527], ["W", "2a", 0.2392, 0.5346, 0.2363], ["O", "2a", 0.0529, 0.2153, 0.778], ["O", "2a", 0.075, 0.2346, 0.2172], ["O", "2a", 0.1469, 0.5009, 0.4955], ["O", "2a", 0.3272, 0.5637, 0.0117], ["O", "2a", 0.4418, 0.8129, 0.3132], ["O", "2a", 0.4665, 0.8375, 0.6868]], "relaxed_in": "r²SCAN", "starting_structure": "a calculated one from the Open Quantum Materials Database"}, "ground_state": {"method": "r²SCAN", "program": "dft", "energy_above_hull_meV_per_atom": 0, "magnetic_order": "none"}, "notes_on_the_results": {"notes": ["The electrons are so heavy that they may hop rather than move in bands, which the calculation assumes.", "The bands have a gap of 3.91 eV, against a gap of 4.00 eV without spin–orbit coupling.", "Within 0.3 eV of their bottom, the conduction bands have minima at Γ (one valley), at the zone-boundary point k = (0.5, 0, −0.5) (one valley, in one spin–orbit branch, 0.06 eV higher), at a point near k = (0.14, 0, 0.19) (one valley, in one spin–orbit branch, 0.10 eV higher), at Γ (one valley, in one spin–orbit branch, 0.13 eV higher) and further off at other points. Here k is in the reciprocal axes of the conventional cell. Valleys with a barrier of under 15 meV between them count as one. Where the coupling parts the spins, a valley that is named for a point may lie beside it.", "The highest power factor is sought among the dopings of 10¹⁷ to 10²¹ per cm³ that give the coefficient the carriers' own sign, and leave the Fermi level within 0.5 eV of the gap. At 600 and 900 K it is still rising at one of those limits."]}, "run_times": {"this_property": ["r²SCAN+SOC single point with band energies, 2 runs (20 atoms, 36 k-points): 59 s (bands at 57 k-points) and 73 s (bands at 83 k-points) on 16 vCPUs (Intel Xeon).", "BoltzTraP2, band interpolation and Boltzmann transport (20 atoms, 40 bands, 108 irreducible k-points): 8 s on 4 vCPUs (AMD EPYC).", "BoltzTraP2, band interpolation and search for valleys (20 atoms, 40 bands, 108 irreducible k-points): 2 s on 4 vCPUs (AMD EPYC).", "Together these used 36 vCPU-minutes."]}}